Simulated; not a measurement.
{"material": "amorphous SiO₂/largely crystalline HfO₂ with an oxide layer of 50% Ba and 50% Y", "family": "dipole layers between amorphous silica and largely crystalline hafnia", "design": {"dopant": "Y", "codopant": "Ba", "share": 50}, "added_cations_1e14_per_cm2": {"Ba": 3.63, "Y": 3.63}, "method": "Learned potentials made this structure. NEP89 quenched the two films, and PET-MAD relaxed them, and then, with every mass set to 25 u, melted the middle of the stack at 5000 K, held it at 3200 K for 4.5 ps, cooled it to 1400 K in 9 ps and then to 100 K, and relaxed it. r²SCAN at 500 eV (PAW, Γ point, dipole correction) then relaxed it for up to 12 steps, towards 0.12 eV/Å. Atoms tagged 0 stayed where the potentials put them, and those tagged 2 moved as one body. The undoped stacks' and crystalline oxides' values were calculated beforehand in the DFT code, with the same PAW files. A threshold shift is the vacuum step of a blank, which is the same stack with a layer of HfO₂, less this stack's.", "check_against_measurements": "This method missed its check: for six elements, differences between mean shifts were 0.32 V off, where 0.25 was allowed and predicting no change gives 0.44. That supports a large change's direction, and not its size. The other quantities are unchecked. No measured shift was compared for Ba. Measured with Y alone, in other stacks: −0.14 V for 0.1 nm of its oxide, and −0.22 V for 0.7 nm (Zheng et al., IEEE Transactions on Electron Devices, 2022).", "limits": "There is no silicon channel, gate metal or fixed charge, and the layer was put at the interface by hand. The potentials have no explicit long-range electrostatics. PET-MAD's energies favour large dipoles more than r²SCAN's do, so it probably exaggerates differences between layers. The slab's free faces can set its gap. The melt's height is fixed by an assumed volume for each oxide, which the added thickness mostly repeats.", "note": "This is one small glass. Its step scatters from glass to glass by 0.6 to 1.2 V, depending on the layer, so only the mean of many is a prediction. A state's shares are as the DFT code divides it among the atoms, and another division would give other shares.", "zero_of_the_shifts": "The blank only adds HfO₂ to HfO₂, which should shift nothing, yet its vacuum step lies 0.26 ± 0.05 V from that of the stack with no layer, for an unknown cause. So the zero of these shifts is unsure by about that much, and those from the blank were mostly more negative than the measured ones.", "threshold_shift_of_all_cells_V": {"mean": -1.091, "standard_error": 0.063, "cells": 128, "mean_from_the_stack_with_no_layer": -0.827}, "r2SCAN": {"vacuum_step_hafnia_less_silica_eV": -2.386, "slab_gap_eV": 3.351, "highest_filled_state_shares": {"O": 0.94, "Si": 0.04, "Hf": 0.0, "Y": 0.0, "Ba": 0.02}, "lowest_empty_state_shares": {"O": 0.41, "Si": 0.0, "Hf": 0.58, "Y": 0.01, "Ba": 0.0}, "threshold_shift_V": 0.816, "largest_force_left_eV_per_angstrom": 0.229, "dopants": {"Ba": {"effective_coordination_number": 4.7, "oxygen_bond_angstrom": 2.619, "share_of_its_oxygens_on_Si": 0.4, "share_of_its_oxygens_on_Hf": 0.55}, "Y": {"effective_coordination_number": 4.86, "oxygen_bond_angstrom": 2.222, "share_of_its_oxygens_on_Si": 0.31, "share_of_its_oxygens_on_Hf": 0.62}}, "Si_O_Si_bridges": 44, "oxygens_on_one_Si": 8, "O_O_bonds": 0}, "structure_from_the_learned_potentials": {"cell_angstrom": [10.5, 10.5, 29.0], "elements": "O Si Si O O Si Si O O Si O O O O O O Si Si O O O O O Si O O O O O Si O O Si Si Si O O O O O Si O Si O O Si O Si O O O O O O Si Si Si O Si O Si O O O O O Si Si Si O O O O O O O Hf O O Hf Hf O Hf O Hf O O Hf O O O Hf O O Hf O Hf O O Hf O O O O Hf O O O Hf Hf O O O Hf O Hf O Hf O O O Hf O Hf O Hf O O O Hf O O Hf O O Hf O Hf O O O Hf O O O Y Ba O O O Ba Ba Ba O O O O Y Y O Y O", "tags": "011101101001001000001100111100000101100011010011010001100011010011011000122121121211212112122221111211222212211222212111211221121211122122112122111111111111111111", "positions_angstrom": [[3.617, 1.126, 7.14], [8.281, 10.044, 13.121], [6.703, 0.885, 11.011], [7.7, 1.07, 9.786], [2.63, 7.328, 5.313], [5.595, 5.258, 13.568], [3.707, 0.926, 10.771], [6.095, 4.151, 5.55], [7.037, 5.362, 12.774], [1.507, 3.139, 5.936], [9.418, 0.23, 5.767], [2.072, 8.365, 9.754], [2.141, 4.634, 5.697], [0.182, 6.115, 5.759], [5.796, 3.296, 10.054], [10.441, 2.784, 5.604], [6.279, 2.517, 5.74], [1.749, 6.162, 6.089], [7.219, 9.412, 6.619], [8.988, 1.961, 7.69], [2.859, 10.281, 11.464], [7.095, 10.23, 12.026], [2.459, 2.173, 5.039], [8.832, 9.543, 6.72], [4.754, 4.434, 12.42], [4.43, 8.334, 10.846], [5.867, 4.309, 14.867], [2.216, 7.909, 12.373], [9.32, 8.074, 6.324], [2.61, 7.685, 8.409], [4.846, 8.746, 6.08], [6.202, 2.205, 7.339], [6.778, 5.261, 6.541], [7.378, 6.167, 11.354], [9.443, 6.507, 6.695], [9.621, 9.44, 12.395], [6.456, 2.213, 12.112], [1.699, 2.822, 7.531], [9.465, 6.393, 8.327], [7.808, 2.2, 5.289], [9.577, 7.811, 12.153], [6.042, 6.364, 10.459], [3.26, 8.761, 5.856], [10.257, 7.23, 10.805], [5.09, 1.649, 5.024], [9.194, 1.832, 6.065], [2.811, 1.526, 9.564], [2.842, 8.649, 11.165], [9.324, 9.931, 8.218], [0.496, 4.813, 9.965], [3.969, 6.852, 8.722], [2.619, 8.9, 7.334], [6.53, 4.688, 8.04], [9.962, 7.161, 13.578], [5.196, 3.147, 11.552], [3.077, 2.262, 8.167], [6.088, 8.315, 6.986], [6.265, 6.781, 6.496], [9.895, 5.926, 9.85], [8.681, 1.007, 13.735], [3.602, 1.123, 5.509], [3.825, 2.263, 11.715], [8.343, 5.433, 6.196], [1.749, 6.509, 7.697], [5.229, 0.578, 10.374], [8.486, 5.331, 10.546], [5.746, 3.326, 8.418], [9.149, 0.911, 8.955], [5.14, 7.465, 9.69], [5.972, 8.356, 8.619], [3.092, 10.142, 5.006], [4.138, 3.494, 8.267], [10.167, 1.321, 17.928], [0.319, 7.777, 21.97], [0.368, 9.528, 23.925], [9.711, 9.572, 19.794], [1.734, 9.526, 22.45], [4.397, 4.699, 17.847], [7.711, 9.074, 14.294], [6.983, 2.52, 22.469], [0.132, 7.633, 19.841], [5.571, 0.774, 21.98], [8.41, 2.383, 18.128], [2.525, 0.636, 18.222], [9.574, 4.271, 23.561], [1.639, 7.768, 18.55], [8.426, 9.524, 23.99], [0.203, 4.199, 19.868], [1.477, 4.429, 18.171], [8.094, 4.27, 22.182], [7.338, 0.68, 18.09], [6.982, 6.021, 22.468], [3.169, 9.524, 23.984], [8.428, 6.024, 23.99], [1.733, 2.526, 22.447], [6.896, 9.254, 20.346], [5.446, 7.878, 19.896], [6.95, 3.863, 18.745], [7.652, 6.007, 16.607], [6.986, 9.522, 22.464], [1.744, 9.926, 20.398], [1.462, 2.926, 15.544], [5.612, 2.52, 23.941], [5.567, 4.269, 21.982], [1.732, 6.026, 22.45], [2.849, 7.777, 22.166], [9.514, 5.872, 20.168], [8.097, 7.772, 22.177], [9.573, 7.773, 23.56], [5.246, 4.297, 19.7], [6.712, 6.01, 20.255], [5.568, 7.765, 21.982], [8.427, 2.52, 23.994], [9.575, 0.773, 23.559], [5.613, 6.018, 23.941], [2.964, 9.186, 17.382], [0.317, 4.275, 21.969], [3.463, 0.689, 19.958], [6.174, 1.622, 15.397], [1.656, 9.131, 15.979], [0.37, 2.526, 23.926], [0.205, 4.053, 16.511], [4.486, 2.442, 19.74], [4.316, 4.274, 23.562], [5.612, 9.522, 23.931], [2.732, 6.018, 18.546], [1.509, 5.923, 20.32], [2.851, 0.774, 22.164], [9.399, 2.473, 20.018], [4.316, 7.773, 23.562], [4.181, 6.156, 19.93], [6.544, 7.746, 18.212], [0.306, 0.857, 19.771], [2.847, 4.278, 22.166], [0.369, 6.024, 23.927], [8.073, 9.308, 18.626], [0.322, 0.78, 21.968], [4.317, 0.773, 23.561], [0.141, 5.843, 15.87], [1.6, 2.408, 20.325], [8.1, 0.772, 22.174], [8.044, 5.85, 18.66], [3.17, 2.525, 23.977], [3.17, 6.027, 23.982], [7.964, 7.573, 11.845], [6.58, 10.167, 15.933], [2.128, 6.987, 14.491], [10.29, 1.245, 9.97], [8.916, 2.922, 16.124], [3.679, 7.189, 17.134], [0.816, 2.881, 11.266], [3.877, 2.343, 16.48], [0.158, 0.571, 15.502], [9.223, 7.508, 18.362], [8.566, 9.336, 16.672], [4.912, 6.534, 14.252], [9.432, 4.32, 18.215], [9.05, 7.411, 15.589], [5.486, 6.085, 16.395], [4.231, 9.408, 19.42], [7.496, 2.772, 14.382], [4.516, 9.902, 16.432]]}, "structure_after_r2SCAN": {"cell_angstrom": [10.5, 10.5, 29.0], "elements": "O Si Si O O Si Si O O Si O O O O O O Si Si O O O O O Si O O O O O Si O O Si Si Si O O O O O Si O Si O O Si O Si O O O O O O Si Si Si O Si O Si O O O O O Si Si Si O O O O O O O Hf O O Hf Hf O Hf O Hf O O Hf O O O Hf O O Hf O Hf O O Hf O O O O Hf O O O Hf Hf O O O Hf O Hf O Hf O O O Hf O Hf O Hf O O O Hf O O Hf O O Hf O Hf O O O Hf O O O Y Ba O O O Ba Ba Ba O O O O Y Y O Y O", "tags": "011101101001001000001100111100000101100011010011010001100011010011011000122121121211212112122221111211222212211222212111211221121211122122112122111111111111111111", "positions_angstrom": [[3.617, 1.126, 7.14], [8.139, 9.386, 12.99], [6.717, 0.611, 10.901], [7.619, 0.962, 9.652], [2.63, 7.328, 5.313], [5.914, 4.859, 13.451], [3.715, 0.807, 10.716], [6.095, 4.151, 5.55], [7.224, 5.076, 12.534], [1.507, 3.139, 5.936], [9.418, 0.23, 5.767], [2.069, 8.32, 9.778], [2.141, 4.634, 5.697], [0.182, 6.115, 5.759], [5.857, 3.166, 10.035], [10.441, 2.784, 5.604], [6.279, 2.517, 5.74], [1.749, 6.162, 6.089], [7.219, 9.412, 6.619], [8.988, 1.961, 7.69], [2.845, 10.207, 11.451], [7.243, 9.854, 11.717], [2.459, 2.173, 5.039], [8.832, 9.543, 6.72], [4.876, 4.207, 12.37], [4.396, 8.164, 10.921], [6.272, 3.764, 14.591], [2.136, 7.952, 12.464], [9.32, 8.074, 6.324], [2.61, 7.685, 8.409], [4.846, 8.746, 6.08], [6.202, 2.205, 7.339], [6.778, 5.261, 6.541], [7.493, 5.957, 11.176], [9.443, 6.507, 6.695], [9.704, 8.98, 12.576], [6.499, 1.866, 12.061], [1.699, 2.822, 7.531], [9.465, 6.393, 8.327], [7.808, 2.2, 5.289], [9.796, 7.388, 12.153], [6.128, 6.321, 10.381], [3.26, 8.761, 5.856], [10.494, 6.868, 10.797], [5.09, 1.649, 5.024], [9.194, 1.832, 6.065], [2.815, 1.48, 9.548], [2.814, 8.576, 11.201], [9.324, 9.931, 8.218], [0.584, 4.594, 9.667], [3.969, 6.852, 8.722], [2.619, 8.9, 7.334], [6.53, 4.688, 8.04], [10.181, 6.577, 13.495], [5.307, 2.898, 11.524], [3.077, 2.262, 8.167], [6.088, 8.315, 6.986], [6.265, 6.781, 6.496], [9.993, 5.717, 9.712], [8.441, 0.208, 13.914], [3.602, 1.123, 5.509], [3.894, 2.095, 11.695], [8.343, 5.433, 6.196], [1.749, 6.509, 7.697], [5.204, 0.36, 10.311], [8.578, 5.104, 10.356], [5.746, 3.326, 8.418], [9.113, 0.896, 8.94], [5.161, 7.423, 9.686], [5.972, 8.356, 8.619], [3.092, 10.142, 5.006], [4.138, 3.494, 8.267], [10.713, 0.167, 17.569], [0.942, 6.711, 21.707], [0.991, 8.462, 23.662], [10.313, 8.511, 19.475], [2.357, 8.461, 22.187], [5.061, 3.804, 17.641], [7.352, 8.402, 13.982], [7.606, 1.454, 22.206], [0.691, 6.593, 19.595], [6.194, -0.291, 21.717], [9.038, 1.305, 17.845], [2.906, -0.378, 18.13], [10.198, 3.205, 23.298], [2.147, 6.714, 18.299], [9.05, 8.458, 23.728], [0.893, 3.105, 19.601], [2.164, 3.38, 17.858], [8.717, 3.204, 21.919], [7.952, -0.37, 17.963], [7.606, 4.955, 22.205], [3.792, 8.459, 23.722], [9.052, 4.958, 23.727], [2.357, 1.46, 22.185], [7.527, 8.165, 20.088], [6.018, 6.881, 19.626], [7.628, 2.775, 18.656], [8.262, 4.877, 16.449], [7.609, 8.456, 22.201], [2.349, 8.815, 20.173], [1.943, 1.841, 15.22], [6.236, 1.454, 23.678], [6.19, 3.204, 21.719], [2.356, 4.961, 22.187], [3.472, 6.711, 21.903], [10.149, 4.799, 19.927], [8.72, 6.706, 21.914], [10.196, 6.707, 23.297], [5.866, 3.285, 19.463], [7.316, 5.001, 19.973], [6.192, 6.7, 21.719], [9.05, 1.454, 23.731], [10.198, -0.293, 23.296], [6.236, 4.952, 23.678], [3.424, 8.263, 17.165], [0.94, 3.209, 21.706], [4.053, -0.306, 19.776], [6.71, 1.157, 15.955], [2.091, 8.142, 15.784], [0.993, 1.46, 23.663], [0.829, 3.034, 16.22], [5.046, 1.448, 19.46], [4.939, 3.208, 23.3], [6.235, 8.456, 23.668], [3.351, 5.03, 18.344], [2.136, 4.848, 20.06], [3.474, -0.292, 21.901], [10.098, 1.382, 19.692], [4.939, 6.707, 23.3], [4.773, 5.154, 19.755], [7.047, 6.821, 17.896], [0.966, -0.243, 19.397], [3.47, 3.213, 21.904], [0.992, 4.958, 23.664], [8.631, 8.259, 18.32], [0.945, -0.286, 21.706], [4.94, -0.293, 23.298], [0.83, 4.808, 15.48], [2.237, 1.359, 20.079], [8.723, -0.294, 21.911], [8.695, 4.679, 18.471], [3.793, 1.459, 23.714], [3.793, 4.961, 23.719], [8.197, 7.292, 11.713], [7.003, 9.499, 15.792], [2.618, 6.268, 14.065], [10.175, 1.215, 10.053], [9.536, 1.993, 15.889], [4.277, 6.343, 17.069], [0.918, 2.827, 11.149], [4.213, 1.436, 16.506], [0.573, -0.49, 14.866], [9.788, 6.431, 18.066], [8.957, 8.3, 16.305], [5.298, 6.057, 14.301], [10.119, 3.248, 17.977], [9.718, 6.346, 15.624], [6.081, 5.357, 16.283], [4.836, 8.453, 19.211], [7.784, 2.146, 14.548], [4.88, 9.22, 16.279]]}, "run_times": ["melt and quench of 2 cells with the learned potential PET-MAD, 64 runs (162 atoms): 2,029 to 4,530 s each on 4 vCPUs (AMD EPYC, Intel Xeon).", "r²SCAN relaxation, 128 runs (162 atoms): 105 to 1,453 s each on 16 vCPUs (AMD EPYC, Intel Xeon).", "HSE06 single point, 4 runs (162 atoms): 361 to 460 s each on 16 vCPUs (AMD EPYC)."]}